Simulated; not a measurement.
{"film": "amorphous InGaZnO₄", "defect": "an added O₂ molecule", "series": "O₂ molecules in amorphous InGaZnO₄, from site to site", "method": "Plane-wave PAW DFT in our DFT code, at the one k-point (¼, ¼, ¼) and at the film's own fixed lattice. r²SCAN found the structures, with the middle of a smooth cutoff at 330 eV in the searches and then at 540 eV. HSE06, DD-PBE0 and HISS are single points at those structures, at 510 eV. DD-PBE0 has 1/ε∞ = 0.276 of exact exchange, by the film's calculated ε∞, and HISS is a double range-separated hybrid. An even number of electrons was relaxed without spin, and then tested for a lower magnetic state in r²SCAN, but not in the hybrids. \"HSE06, relaxed\" is no single point, but has each structure converged again in HSE06. At each charge DFT relaxed starting structures about the site. Where a first round of those gave a form of the wanted sort, with an even number of electrons, a learned potential proposed more. The lowest form of that sort was taken, which needn't be the lowest in the cell. Where hops were searched, it then settled, step by step, into any lower minimum that it reaches with its charge kept, either over less than 0.2 eV or, if that minimum is no hop away, by a way no higher than its lowest hop. The film wasn't annealed about it. The two added O stay bonded: as a molecule at 0, a superoxide at −1 and a peroxide at −2. Unlike other even forms, the molecule was relaxed with spin, as a triplet, and has to keep at least 1.4 of its spin of 2 on its own atoms. Two separate added O may lie lower, and so may the charge −4, as two oxide ions. The first starts lay within about 3.5 Å of the chosen O, and were followed wherever they relaxed to. No dispersion correction was added, which would lower a molecule's energy in the film. Its turning and rattling are treated as harmonic vibrations, which is crude in a wide void. A formation energy has the Fermi level at the same method's conduction edge, counts O from ½O₂ at rest, and has Kumagai and Oba's correction for a charge's images. A level (q/q′) is the Fermi level at which those charges' lowest forms tie. Unless they say otherwise, levels are counted from the same method's conduction edge in the perfect cell, with its atoms at rest, so a positive one is in the band. The valence edge is that cell's highest filled level, and a level under it means that the holes would rather be in the band. Two charges' forms may lie at different places, and what is calculated from both then includes the energy of that move. The edges are from a 2×2×2 mesh through Γ. Electrons that spread over more than a quarter of the atoms are the band's, and give no value. Atoms' charges and spins, lengths and harmonic wavenumbers are r²SCAN's, the last with all but the defect's own atoms held. A free energy adds the ideal gases, those atoms' modes and an O₂'s spin states, less the chosen O's three modes for each O of the film that those atoms include or replace, and no other change in the film's vibrations or edges. To see whether the glass itself had relaxed, each of r²SCAN's forms was undone and relaxed, which can miss a gain. A form one hop away wasn't, and may include one. It's the end of a hop that was recorded, and others may end lower. In, Ga and Zn count as bonded to O, F or N within 2.65, 2.35 and 2.5 Å, and to Cl within 0.35 more. Two anions are bonded within 2.1 Å, or 2.3 with Cl. A metal's count of O leaves out an added O₂. Its bond to O is broken or made if it passes that length by 0.15 Å on both sides. Coordinates are in Å from the middle of the defect's anions, or from the O that has most of a lone hole, as are a form's distances to the chosen site and to other forms. The film's change leaves out any atom that is added or taken out, with its bonds.", "film's_making": "The film is modelled by 8 cubic, periodic and stoichiometric cells of 168 atoms, with no surface and no hydrogen of their own. A learned potential cooled each from a melt, at 10 K/ps from 1,900 to 700 K, at no pressure. r²SCAN relaxed the cells to zero pressure, though a cube keeps a shear stress of about 1 GPa, and aged them: it put a vacancy (neutral, and +2) or a proton at each O, or a hydride beside each metal atom, relaxed, undid that and relaxed again, and kept any form that was over 0.04 eV lower with no O–O or metal–metal bond. A wider search can still find lower ones. A sputtered or ALD film isn't made so, and its structure may differ.", "known_errors": "At 30 sites of ten such defects in three compositions, r²SCAN's search was repeated with up to twice the starts and other random shakes. Of their 55 forms, 51 kept their energy within 0.05 eV. The other four differed by 0.3 to 0.5 eV (20 to 35% of r²SCAN's mean gap), two each way, so a search can miss a lower form. In cells four times as large, relaxed again in r²SCAN at the lower cutoff and with no new search, 55 formation energies moved by 0.13 eV, and 39 levels by 0.12 (root mean squares; both about 9% of that gap). Those of charged added O, of two holes and of two trapped electrons moved by up to 0.5. At the same structures, 16 r²SCAN levels differed in VASP by 0.04 eV, and 47 formation energies by 0.08 (root mean squares; 3 and 6% of that gap). From each method's conduction edge, 27 two-electron levels of added O, and of N, F or Cl in an O's place, lay on average 0.60 eV higher in r²SCAN than in the RPA with G₀W₀'s edge, and 0.42 higher in HSE06 (20 and 14% of G₀W₀'s gap). DD-PBE0's and HISS's differed from the RPA's by 2 and 4% of it (root mean squares).", "lab_check": "No energy or level of this defect in an amorphous film was compared with a measurement, so those and their trends with composition are unchecked. We found no sound measured energy of a peroxide of In, Ga or Zn. In crystals, the enthalpies of making Li₂O₂, SrO₂ and BaO₂ from their metals' oxides and O₂ were compared with measured ones, at 298 K and with r²SCAN's harmonic modes. HSE06's were too high by 0.29 eV for each added O (a root mean square; 49% of their size), which misses our bar of 0.2 eV, DD-PBE0's by 49%, HISS's by 41% and r²SCAN's by 27%. HSE06's changes between metals were off by 17% of the measured changes, within our bar of 50%. HSE06's gap of amorphous InGaZnO₄ is 21% under measured ones, and DD-PBE0's and HISS's are 8 to 9% over.", "cell": {"atoms": "In24 Ga24 Zn24 O96", "side_Å": 12.96, "film's_density_g/cm³": 5.84}, "site": "cell 4, site 75, an O that was chosen beside its cell's widest void", "cell's_gap_eV": {"r²SCAN": 1.54, "HSE06": 2.65, "DD-PBE0": 3.6, "HISS": 3.55, "HSE06, relaxed": 2.73}, "calculated_static_permittivity_in_the_correction": 13.1, "charges": [{"charge": "0", "starting_structures": "24, of which 2 shared their charge with a band, or had another spin on the molecule", "it_is": "a triplet O₂ molecule", "bonds": ["O–O at 1.206 Å"], "its_anions": [{"atom": "O", "its_metals_(and_how_many_O_each_has)": "In at 2.63 Å (4 O)", "Bader_charge_e": -0.11, "spin": 0.86}, {"atom": "O", "its_metals_(and_how_many_O_each_has)": "none", "Bader_charge_e": 0.04, "spin": 1.01}], "from_the_chosen_site_Å": 2.53, "film's_change": {"furthest_move": "O by 0.34 Å"}, "atoms_within_3.5_Å_xyz": "O -0.47 -0.33 -0.20; O 0.47 0.33 0.20; O -1.49 2.20 0.37; O 0.00 -1.27 2.40; O 1.71 -1.35 -1.71; In -2.86 0.76 -0.01; In 1.47 0.34 -2.80; O 0.46 1.73 2.74; O -0.48 1.31 -3.00; O 2.46 1.59 -1.54; In 0.39 -2.96 -1.49; Zn 2.93 -1.74 -0.38; O -1.64 -2.96 -0.60", "its_own_atoms'_wavenumbers_cm⁻¹": [1571, 213, 164, 124, 112, 77], "formation_energy_eV": {"r²SCAN": 0.21, "HSE06": 0.57, "DD-PBE0": 0.55, "HISS": 0.46, "HSE06, relaxed": 0.56}, "to_add_for_a_free_energy_eV": {"against": "0.2 bar of O₂", "100 °C": 0.61, "250 °C": 0.83}}, {"charge": "−1", "starting_structures": "14", "it_is": "a superoxide ion", "bonds": ["O–O at 1.329 Å"], "its_anions": [{"atom": "O", "its_metals_(and_how_many_O_each_has)": "In at 2.39 Å (5 O)", "Bader_charge_e": -0.36, "spin": 0.51}, {"atom": "O", "its_metals_(and_how_many_O_each_has)": "In at 2.26 Å (4 O), In at 2.44 Å (4 O)", "Bader_charge_e": -0.44, "spin": 0.4}], "from_the_chosen_site_Å": 2.99, "film's_change": {"furthest_move": "O by 0.64 Å", "move_over_0.5_Å": "2 O and 1 In", "bonds_broken": "1 In–O"}, "atoms_within_3.5_Å_xyz": "O 0.00 -0.60 0.28; O 0.00 0.60 -0.28; In -2.03 1.44 0.27; In 1.00 -2.29 -1.09; O -0.08 -1.08 -2.55; In 1.59 0.93 -2.10; Ga -1.74 -1.49 -1.78; O 0.74 -0.53 2.79; O -2.53 0.23 -1.57; O -1.14 -2.71 -0.57; O 2.46 -0.80 -1.52; O -0.81 3.00 0.73; O -2.35 0.47 2.12; Zn -1.14 -0.76 3.08; O -0.05 2.12 -2.67; O 2.32 -2.48 0.60", "its_own_atoms'_wavenumbers_cm⁻¹": [1155, 404, 282, 218, 195, 163], "highest_filled_Kohn–Sham_level,_where_it's_over_the_valence_edge_and_lies_at_the_defect,_from_the_conduction_edge_eV": {"r²SCAN": -0.83, "HSE06": -2.02, "DD-PBE0": -2.99, "HISS": -3.07, "HSE06, relaxed": -1.86}, "formation_energy_eV": {"r²SCAN": 0.18, "HSE06": 0.39, "DD-PBE0": -0.04, "HISS": -0.16, "HSE06, relaxed": 0.35}, "of_which_the_images'_correction_in_r²SCAN_eV": 0.09, "to_add_for_a_free_energy_eV": {"against": "0.2 bar of O₂", "100 °C": 0.7}}, {"charge": "−2", "starting_structures": "40", "it_is": "a peroxide ion", "bonds": ["O–O at 1.546 Å"], "its_anions": [{"atom": "O", "its_metals_(and_how_many_O_each_has)": "Ga at 1.96 Å (4 O), Zn at 2.19 Å (4 O), Zn at 2.25 Å (4 O), In at 2.65 Å (4 O)", "Bader_charge_e": -0.75}, {"atom": "O", "its_metals_(and_how_many_O_each_has)": "Ga at 2.13 Å (4 O), In at 2.18 Å (4 O)", "Bader_charge_e": -0.71}], "from_the_chosen_site_Å": 4.02, "film's_change": {"furthest_move": "O by 1.13 Å", "move_over_0.5_Å": "1 O and 1 Zn", "bonds_broken": "1 Zn–O", "bonds_made": "1 Zn–O"}, "atoms_within_3.5_Å_xyz": "O -0.71 -0.29 -0.05; O 0.71 0.29 0.05; Ga 0.09 -0.48 -1.83; In -0.14 2.30 0.03; Zn 0.19 -2.13 0.87; O 0.85 -2.16 -1.04; O -0.55 1.44 -2.03; Zn -1.91 0.21 1.71; O -0.53 1.58 2.03; Zn 0.70 0.27 2.87; O -1.30 -1.61 2.15; O 1.70 -0.22 -2.80; In 2.87 -1.36 -1.45", "its_own_atoms'_wavenumbers_cm⁻¹": [812, 469, 418, 308, 270, 132], "highest_filled_Kohn–Sham_level,_where_it's_over_the_valence_edge_and_lies_at_the_defect,_from_the_conduction_edge_eV": {"r²SCAN": -0.88, "HSE06, relaxed": -1.97}, "formation_energy_eV": {"r²SCAN": -0.14, "HSE06": -0.08, "DD-PBE0": -0.91, "HISS": -0.97, "HSE06, relaxed": -0.15}, "of_which_the_images'_correction_in_r²SCAN_eV": 0.44, "to_add_for_a_free_energy_eV": {"against": "0.2 bar of O₂", "100 °C": 0.74}}], "between_the_charges'_forms_in_r²SCAN_Å": {"0 and −1": 1.1, "0 and −2": 3.1, "−1 and −2": 2.2}, "levels_from_the_conduction_edge_eV": {"(0/−2)": {"r²SCAN": -0.18, "HSE06": -0.33, "DD-PBE0": -0.73, "HISS": -0.72, "HSE06, relaxed": -0.36}, "(0/−1)": {"r²SCAN": -0.02, "HSE06": -0.18, "DD-PBE0": -0.59, "HISS": -0.62, "HSE06, relaxed": -0.21}, "(−1/−2)": {"r²SCAN": -0.33, "HSE06": -0.47, "DD-PBE0": -0.87, "HISS": -0.81, "HSE06, relaxed": -0.5}}, "correlation_energy_U,_the_second_electron's_level_less_the_first's_eV": {"r²SCAN": -0.3, "HSE06": -0.29, "DD-PBE0": -0.28, "HISS": -0.19, "HSE06, relaxed": -0.29}, "stablest_of_these_charges_at_the_conduction_edge,_before_any_hop": {"r²SCAN": "−2", "HSE06": "−2", "DD-PBE0": "−2", "HISS": "−2", "HSE06, relaxed": "−2"}, "those_methods_agree_on_it": true, "note_on_the_runs": "A run of rough relaxations has up to four, with the time of all and the steps of the longest.", "run_times": ["rough r²SCAN relaxations of a search, in our DFT code, 6 runs (170 atoms): 722 to 1,045 s each on 8 vCPUs (AMD EPYC, Intel Xeon).", "rough r²SCAN relaxations of a search, in our DFT code, 28 runs (168 to 170 atoms): 55 to 2,118 s each on 4 vCPUs (AMD EPYC, Intel Xeon).", "relaxations with a learned potential, and not DFT, 2 runs (170 atoms): 6 to 7 s each on one shared H100.", "r²SCAN relaxation and single point, in our DFT code (170 atoms): 329 s on 16 vCPUs (Intel Xeon).", "single points in HSE06, DD-PBE0, HISS, with the search for lower states, in our DFT code, 3 runs (170 atoms): 55 to 187 s each on one H100.", "HSE06 relaxation and single point, in our DFT code, 3 runs (170 atoms): 25 to 58 s each on one H100.", "r²SCAN force constants by finite differences, in our DFT code, 4 runs (168 to 170 atoms): 184 to 3,542 s each on 8 vCPUs (AMD EPYC, Intel Xeon).", "r²SCAN relaxation and single point, in our DFT code, 2 runs (170 atoms): 194 to 878 s each on 8 vCPUs (AMD EPYC, Intel Xeon).", "the molecule O₂ in each method, in our DFT code (2 atoms): 231 s on 8 vCPUs (AMD EPYC).", "r²SCAN relaxation and single point, in our DFT code (168 atoms): 13 s on one H200.", "single points in HSE06, DD-PBE0, HISS, with the search for lower states, in our DFT code (168 atoms): 51 s on one H200.", "HSE06 relaxation and single point, in our DFT code (168 atoms): 25 s on one H200.", "single points in r²SCAN, HSE06, DD-PBE0, HISS, with the search for lower states, in our DFT code (168 atoms): 118 s on one H200.", "single points in HSE06, with the search for lower states, in our DFT code (168 atoms): 38 s on one H200."]}